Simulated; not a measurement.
{"material": "Al(111) on MgF₂(101) (rutile structure)", "family": "metal films on oxides and halides", "design": {"metal": "Al(111)", "substrate": "MgF2(101)"}, "interface": "Al(111) on MgF₂(101) (rutile structure)", "metal_structure": "fcc", "model": "A clean film on a clean face, at 0 K. It is strained to a common cell with at least six of its atoms to a layer, and never to a smaller one or a multiple of that, even where the two lattices match, so it usually meets the face at many different sites. The work of adhesion is the work to part them, or twice the metal's surface energy if that is less. The contact angle follows from it by the Young–Dupré equation.", "method": "r²SCAN+rVV10 with PAW at 450 eV, in the DFT code. The learned potential PET-MAD searched for the face's reconstruction and the film's placing, and DFT relaxed the lowest that it found, with the ceramic's lower half held and the film's outer layers rigid. There is no dipole correction. Each material's crystal and surface energy, and an insulator's band edges, were calculated once beforehand, and aren't among this design's timed runs.", "check_against_measurements": {"summary": "The work of adhesion was compared with published wetting, mostly read at second hand (Harding 1970, Ogino 1973, Li 1992, Gladkikh 2015, and others). Nearly all is of liquid drops, whose works were divided by 0.78, the median ratio of the liquids' measured tensions to the calculated surface energies. On 46 pairs, changes were 0.73 J/m² off, against 0.84 for predicting none, but changes of substrate alone were no better than predicting none, and Fe, Co and Ni on silica came out about 1 J/m² too low. So the least change is supported only for a change of metal. A single contact angle, fitted to all pairs, does better, at 0.60. Pairs that reacted in the laboratory were left out, though some are allowed here, such as Ti on MgO. The angle was not scored, and the height and the barrier are unchecked. Three pairs that were found later, on Y₂O₃ and BaTiO₃, were missed by 0.4 to 0.6 J/m², and leave those figures nearly as they are. Only 16 of the listed crystals were compared, so the rest are unchecked, as are films of Sb, Bi and compounds.", "properties": {"work of adhesion": {"bar": "missed, with an error in a change of 0.73 J/m² where at most 0.45 was allowed, and 73% of signs right where 80% were needed", "least_change_taken_as_resolved": "0.8 J/m²"}}, "failed": {"a work of adhesion's change between two substrates": "an error in a change of 0.68 J/m², against a bar of 0.45 and 0.60 for predicting no change"}}, "work_of_adhesion_J_per_m2": 0.33, "work_to_part_J_per_m2": 0.33, "work_to_part_before_sides_relax_J_per_m2": 0.55, "work_to_part_by_PET_MAD_J_per_m2": 0.2, "given_back_as_sides_relax_J_per_m2": {"film": 0.06, "ceramic": 0.16}, "contact_angle_degrees": 133, "metal_surface_energy_J_per_m2": 1.03, "ceramic_surface_energy_mean_of_both_faces_J_per_m2": 1.01, "first_layer_above_highest_ceramic_atom_angstrom": 2.24, "first_layer_to_nearest_ceramic_atom": {"Al–F": {"least_angstrom": 2.04, "mean_angstrom": 2.87, "film_atoms": 15, "film_atoms_near_the_least": 4, "near_means_within_angstrom": 0.35}, "Al–Mg": {"least_angstrom": 3.34, "mean_angstrom": 3.48, "film_atoms": 15, "film_atoms_near_the_least": 13, "near_means_within_angstrom": 0.35}}, "in_the_top_angstrom_of_a_cell_of_the_bare_face": "2 F and 2 Mg", "area_angstrom2": 101.6, "film_principal_strains": [0.0208, -0.0373], "angle_as_laid_between_film_shortest_in_plane_bond_and_face_shortest_repeat_degrees": 7.6, "k_mesh": [4, 2, 1], "electron_barrier_with_HSE06_edges_eV": 2.53, "ceramic_HSE06_gap_on_its_mesh_eV": 9.54, "barrier_range_over_the_middle_atoms_eV": 0.31, "barrier_definition": "The bulk's HSE06 conduction edge, lined up on the electrostatic potential at the slab's middle atoms, less the slab's r²SCAN+rVV10 Fermi level. The range is the span of those atoms' line-ups. That span is between single sites of a thin, relaxed slab, and isn't the mean's error. In 173 test designs the innermost atoms alone moved the mean by at most about 0.25 eV.", "bulk_HSE06_and_r2SCAN_edges_seconds_on_16_CPUs": 7, "structure_relaxed_by_PET_MAD": {"cell_angstrom": [[-5.516, 4.604, 0.0], [-11.033, -9.209, 0.0], [0.0, 0.0, 29.548]], "elements": ["F", "F", "F", "F", "F", "F", "F", "F", "Mg", "Mg", "Mg", "Mg", "Mg", "Mg", "Mg", "Mg", "F", "F", "F", "F", "F", "F", "F", "F", "F", "F", "F", "F", "F", "F", "F", "F", "Mg", "Mg", "Mg", "Mg", "Mg", "Mg", "Mg", "Mg", "F", "F", "F", "F", "F", "F", "F", "F", "F", "F", "F", "F", "F", "F", "F", "F", "Mg", "Mg", "Mg", "Mg", "Mg", "Mg", "Mg", "Mg", "F", "F", "F", "F", "F", "F", "F", "F", "F", "F", "F", "F", "F", "F", "F", "F", "Mg", "Mg", "Mg", "Mg", "Mg", "Mg", "Mg", "Mg", "F", "F", "F", "F", "F", "F", "F", "F", "Al", "Al", "Al", "Al", "Al", "Al", "Al", "Al", "Al", "Al", "Al", "Al", "Al", "Al", "Al", "Al", "Al", "Al", "Al", "Al", "Al", "Al", "Al", "Al", "Al", "Al", "Al", "Al", "Al", "Al", "Al", "Al", "Al", "Al", "Al", "Al", "Al", "Al", "Al", "Al", "Al", "Al", "Al", "Al", "Al", "Al", "Al", "Al", "Al", "Al", "Al", "Al", "Al", "Al", "Al", "Al", "Al", "Al", "Al", "Al"], "positions_angstrom": [[-10.035, -1.383, 5.502], [-10.035, -5.987, 5.502], [-4.519, 3.222, 5.502], [-4.519, -1.383, 5.502], [-7.276, -0.919, 5.5], [-7.276, -5.523, 5.5], [-12.792, -5.523, 5.5], [-1.76, -0.919, 5.5], [-6.055, -2.17, 6.284], [-11.571, -2.17, 6.284], [-11.571, -6.774, 6.284], [-6.055, 2.434, 6.284], [-8.812, -4.739, 6.286], [-14.328, -4.739, 6.286], [-3.295, -0.135, 6.286], [-8.812, -0.135, 6.286], [-7.694, -3.202, 6.948], [-13.21, -3.202, 6.948], [-2.177, 1.402, 6.948], [-7.694, 1.402, 6.948], [-10.452, -3.704, 6.948], [-10.452, -8.308, 6.948], [-4.936, 0.9, 6.948], [-4.936, -3.704, 6.948], [-6.182, -1.396, 8.078], [-11.699, -1.396, 8.078], [-11.699, -6.0, 8.078], [-6.182, 3.208, 8.078], [-8.939, -0.907, 8.079], [-8.939, -5.511, 8.079], [-14.456, -5.511, 8.079], [-3.423, -0.907, 8.079], [-7.782, -2.331, 8.786], [-13.298, -2.331, 8.786], [-13.298, -6.935, 8.786], [-7.782, 2.274, 8.786], [-10.54, -4.577, 8.784], [-16.056, -4.577, 8.784], [-5.024, 0.027, 8.784], [-10.54, 0.027, 8.784], [-9.373, -3.21, 9.56], [-9.373, -7.815, 9.56], [-3.857, 1.394, 9.56], [-3.857, -3.21, 9.56], [-6.615, -3.696, 9.56], [-12.131, -3.696, 9.56], [-1.098, 0.908, 9.56], [-6.615, 0.908, 9.56], [-7.821, -1.423, 10.607], [-7.848, -6.007, 10.593], [-13.362, -6.035, 10.599], [-2.318, -1.433, 10.599], [-10.592, -0.888, 10.591], [-10.592, -5.485, 10.582], [-5.092, 3.711, 10.61], [-5.068, -0.871, 10.611], [-9.444, -2.301, 11.307], [-9.464, -6.895, 11.31], [-3.952, 2.305, 11.324], [-3.933, -2.297, 11.327], [-6.69, -4.609, 11.307], [-12.212, -4.623, 11.312], [-1.198, -0.004, 11.31], [-6.682, -0.01, 11.329], [-5.547, -3.185, 12.082], [-11.004, -3.248, 12.092], [-11.08, -7.79, 12.035], [-5.553, 1.394, 12.165], [-8.261, -3.678, 12.144], [-13.824, -3.709, 12.038], [-2.833, 0.86, 12.056], [-8.265, 0.906, 12.106], [-9.52, -1.411, 13.115], [-9.569, -5.977, 13.174], [-3.983, 3.13, 13.21], [-4.014, -1.408, 13.198], [-6.772, -0.926, 13.247], [-6.761, -5.517, 13.119], [-12.283, -5.492, 13.139], [-1.275, -0.871, 13.176], [-5.613, -2.395, 13.89], [-11.148, -2.348, 13.82], [-11.206, -7.0, 13.822], [-5.659, 2.332, 13.909], [-8.375, -4.618, 13.861], [-13.92, -4.527, 13.817], [-2.919, 0.082, 13.853], [-8.406, 0.022, 13.849], [-7.011, -3.511, 14.796], [-12.662, -3.244, 14.505], [-1.784, 1.458, 14.521], [-7.295, 1.491, 14.72], [-9.711, -3.425, 14.749], [-9.986, -8.316, 14.494], [-4.608, 0.806, 14.73], [-4.436, -3.76, 14.516], [-9.476, -3.046, 16.728], [-12.341, 0.752, 16.785], [-9.737, -0.246, 17.087], [-11.583, -4.883, 17.152], [-14.494, -1.146, 17.122], [-11.932, -2.01, 17.144], [-13.726, -6.669, 17.133], [-16.67, -3.019, 17.232], [-14.112, -3.907, 17.222], [-15.845, -8.537, 16.703], [-18.874, -4.895, 17.186], [-16.309, -5.794, 17.078], [-18.144, -10.32, 17.06], [-21.07, -6.676, 17.154], [-18.474, -7.609, 16.706], [-10.3, -1.749, 19.399], [-7.741, -2.666, 19.333], [-10.687, 1.016, 19.419], [-12.511, -3.584, 19.462], [-9.935, -4.482, 19.402], [-12.883, -0.788, 19.418], [-14.738, -5.458, 19.443], [-12.15, -6.358, 19.47], [-15.087, -2.665, 19.486], [-16.934, -7.307, 19.334], [-14.372, -8.208, 19.436], [-17.302, -4.54, 19.467], [-19.126, -9.104, 19.378], [-16.558, -10.025, 19.405], [-19.49, -6.381, 19.436], [-11.302, -0.481, 21.745], [-8.728, -1.402, 21.745], [-6.154, -2.322, 21.745], [-13.509, -2.322, 21.745], [-10.934, -3.243, 21.745], [-8.36, -4.164, 21.745], [-15.715, -4.164, 21.745], [-13.141, -5.085, 21.745], [-10.567, -6.006, 21.745], [-17.922, -6.006, 21.745], [-15.348, -6.927, 21.745], [-12.773, -7.848, 21.745], [-20.128, -7.848, 21.745], [-17.554, -8.768, 21.745], [-14.98, -9.689, 21.745], [-9.341, -2.936, 24.048], [-12.283, 0.747, 24.048], [-9.709, -0.174, 24.048], [-11.547, -4.778, 24.048], [-14.489, -1.095, 24.048], [-11.915, -2.016, 24.048], [-13.754, -6.62, 24.048], [-16.696, -2.936, 24.048], [-14.122, -3.857, 24.048], [-15.96, -8.462, 24.048], [-18.902, -4.778, 24.048], [-16.328, -5.699, 24.048], [-18.167, -10.303, 24.048], [-21.109, -6.62, 24.048], [-18.535, -7.541, 24.048]]}, "structure_relaxed_by_DFT": {"cell_angstrom": [[-5.516, 4.604, 0.0], [-11.033, -9.209, 0.0], [0.0, 0.0, 29.548]], "elements": ["F", "F", "F", "F", "F", "F", "F", "F", "Mg", "Mg", "Mg", "Mg", "Mg", "Mg", "Mg", "Mg", "F", "F", "F", "F", "F", "F", "F", "F", "F", "F", "F", "F", "F", "F", "F", "F", "Mg", "Mg", "Mg", "Mg", "Mg", "Mg", "Mg", "Mg", "F", "F", "F", "F", "F", "F", "F", "F", "F", "F", "F", "F", "F", "F", "F", "F", "Mg", "Mg", "Mg", "Mg", "Mg", "Mg", "Mg", "Mg", "F", "F", "F", "F", "F", "F", "F", "F", "F", "F", "F", "F", "F", "F", "F", "F", "Mg", "Mg", "Mg", "Mg", "Mg", "Mg", "Mg", "Mg", "F", "F", "F", "F", "F", "F", "F", "F", "Al", "Al", "Al", "Al", "Al", "Al", "Al", "Al", "Al", "Al", "Al", "Al", "Al", "Al", "Al", "Al", "Al", "Al", "Al", "Al", "Al", "Al", "Al", "Al", "Al", "Al", "Al", "Al", "Al", "Al", "Al", "Al", "Al", "Al", "Al", "Al", "Al", "Al", "Al", "Al", "Al", "Al", "Al", "Al", "Al", "Al", "Al", "Al", "Al", "Al", "Al", "Al", "Al", "Al", "Al", "Al", "Al", "Al", "Al", "Al"], "positions_angstrom": [[-10.035, -1.383, 5.502], [-10.035, -5.987, 5.502], [-4.519, 3.222, 5.502], [-4.519, -1.383, 5.502], [-7.276, -0.919, 5.5], [-7.276, -5.523, 5.5], [-12.792, -5.523, 5.5], [-1.76, -0.919, 5.5], [-6.055, -2.17, 6.284], [-11.571, -2.17, 6.284], [-11.571, -6.774, 6.284], [-6.055, 2.434, 6.284], [-8.812, -4.739, 6.286], [-14.328, -4.739, 6.286], [-3.295, -0.135, 6.286], [-8.812, -0.135, 6.286], [-7.694, -3.202, 6.948], [-13.21, -3.202, 6.948], [-2.177, 1.402, 6.948], [-7.694, 1.402, 6.948], [-10.452, -3.704, 6.948], [-10.452, -8.308, 6.948], [-4.936, 0.9, 6.948], [-4.936, -3.704, 6.948], [-6.182, -1.396, 8.078], [-11.699, -1.396, 8.078], [-11.699, -6.0, 8.078], [-6.182, 3.208, 8.078], [-8.939, -0.907, 8.079], [-8.939, -5.511, 8.079], [-14.456, -5.511, 8.079], [-3.423, -0.907, 8.079], [-7.782, -2.331, 8.786], [-13.298, -2.331, 8.786], [-13.298, -6.935, 8.786], [-7.782, 2.274, 8.786], [-10.54, -4.577, 8.784], [-16.056, -4.577, 8.784], [-5.024, 0.027, 8.784], [-10.54, 0.027, 8.784], [-9.373, -3.21, 9.56], [-9.373, -7.815, 9.56], [-3.857, 1.394, 9.56], [-3.857, -3.21, 9.56], [-6.615, -3.696, 9.56], [-12.131, -3.696, 9.56], [-1.098, 0.908, 9.56], [-6.615, 0.908, 9.56], [-7.821, -1.416, 10.579], [-7.846, -6.001, 10.569], [-13.359, -6.029, 10.576], [-2.318, -1.427, 10.573], [-10.593, -0.892, 10.569], [-10.591, -5.484, 10.559], [-5.093, 3.706, 10.584], [-5.068, -0.878, 10.583], [-9.429, -2.298, 11.329], [-9.454, -6.888, 11.331], [-3.941, 2.308, 11.344], [-3.92, -2.295, 11.349], [-6.683, -4.609, 11.333], [-12.2, -4.616, 11.33], [-1.191, -0.006, 11.333], [-6.67, -0.014, 11.348], [-5.553, -3.167, 12.058], [-11.002, -3.226, 12.084], [-11.086, -7.769, 12.01], [-5.549, 1.404, 12.148], [-8.261, -3.686, 12.141], [-13.827, -3.721, 12.02], [-2.842, 0.842, 12.04], [-8.254, 0.903, 12.097], [-9.504, -1.388, 13.09], [-9.572, -5.954, 13.141], [-3.988, 3.145, 13.179], [-4.025, -1.394, 13.163], [-6.764, -0.93, 13.207], [-6.761, -5.519, 13.105], [-12.281, -5.494, 13.111], [-1.278, -0.884, 13.15], [-5.613, -2.388, 13.89], [-11.12, -2.32, 13.835], [-11.196, -6.978, 13.817], [-5.652, 2.332, 13.916], [-8.375, -4.619, 13.895], [-13.903, -4.541, 13.824], [-2.925, 0.071, 13.865], [-8.371, 0.021, 13.87], [-7.005, -3.496, 14.766], [-12.647, -3.238, 14.444], [-1.788, 1.472, 14.437], [-7.281, 1.491, 14.707], [-9.703, -3.4, 14.727], [-9.975, -8.304, 14.424], [-4.591, 0.827, 14.715], [-4.424, -3.755, 14.452], [-9.445, -3.036, 16.781], [-12.329, 0.729, 16.806], [-9.727, -0.243, 17.046], [-11.564, -4.877, 17.099], [-14.483, -1.165, 17.042], [-11.93, -2.042, 17.104], [-13.709, -6.661, 17.09], [-16.662, -3.009, 17.194], [-14.105, -3.92, 17.193], [-15.85, -8.519, 16.738], [-18.846, -4.868, 17.124], [-16.278, -5.761, 17.034], [-18.137, -10.315, 17.008], [-21.058, -6.667, 17.092], [-18.468, -7.594, 16.748], [-10.296, -1.742, 19.367], [-7.748, -2.66, 19.308], [-10.699, 1.023, 19.383], [-12.511, -3.572, 19.432], [-9.933, -4.476, 19.357], [-12.878, -0.784, 19.361], [-14.745, -5.446, 19.404], [-12.158, -6.343, 19.42], [-15.087, -2.642, 19.44], [-16.943, -7.291, 19.316], [-14.388, -8.199, 19.386], [-17.312, -4.526, 19.423], [-19.133, -9.096, 19.346], [-16.55, -10.012, 19.347], [-19.489, -6.369, 19.381], [-11.31, -0.493, 21.683], [-8.736, -1.414, 21.683], [-6.162, -2.334, 21.683], [-13.517, -2.334, 21.683], [-10.942, -3.255, 21.683], [-8.368, -4.176, 21.683], [-15.723, -4.176, 21.683], [-13.149, -5.097, 21.683], [-10.575, -6.018, 21.683], [-17.93, -6.018, 21.683], [-15.356, -6.939, 21.683], [-12.781, -7.86, 21.683], [-20.136, -7.86, 21.683], [-17.562, -8.78, 21.683], [-14.988, -9.701, 21.683], [-9.349, -2.948, 23.987], [-12.291, 0.735, 23.987], [-9.717, -0.186, 23.987], [-11.555, -4.79, 23.987], [-14.498, -1.107, 23.987], [-11.923, -2.027, 23.987], [-13.762, -6.632, 23.987], [-16.704, -2.948, 23.987], [-14.13, -3.869, 23.987], [-15.968, -8.473, 23.987], [-18.91, -4.79, 23.987], [-16.336, -5.711, 23.987], [-18.175, -10.315, 23.987], [-21.117, -6.632, 23.987], [-18.543, -7.553, 23.987]]}, "run_times": ["search of a film's placings with PET-MAD (156 atoms): 208 s on 16 vCPUs (AMD EPYC).", "r²SCAN+rVV10 relaxation of a slab, 5 runs (60 to 156 atoms): 39 to 453 s each on 16 vCPUs (AMD EPYC, Intel Xeon).", "r²SCAN+rVV10 levels of a slab (156 atoms): 135 s on 16 vCPUs (Intel Xeon)."]}